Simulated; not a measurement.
{"material": "amorphous Ta₀.₉Er₀.₁O₂.₄ on GaN", "family": "amorphous insulators on GaN and silicon carbide", "design": {"channel": "GaN", "host": "Ta", "guest": "Er", "share": 0.1, "nitrogen": 0}, "what": "one periodic stack of amorphous Ta₀.₉Er₀.₁O₂.₄ and GaN(0001), with two interfaces", "formula": "Er3Ga120Ta27H18N120O81", "method": "Quenched from the melt with the learned potential PET-MAD, and partly relaxed in r²SCAN (our DFT code) with the channel's inner planes held. The barriers use this stack's line-up, HSE06 edges for the channel, and dielectric-dependent PBE0 edges for the vibrating glass. The channel is two mirrored halves, whose backs are capped with hydrogen and face each other across a gap.", "check_against_measurements": {"summary": "Barriers for holes were compared with 18 photoemission values from three groups, mostly of simple oxides on GaN. A change of insulator within one group's values was 0.63 eV off, against 1.03 eV for predicting no change, but among the metal oxides alone it was hardly better than predicting no change. Barriers for electrons failed the same check (1.6 eV off, no better than no change), and oxynitrides, the interface's own dipole and the other properties are unchecked.", "properties": {"barrier for holes": {"bar": "missed, with an error in a change of 0.63 eV, where 0.5 was allowed and predicting no change gives 1.03", "least_change_taken_as_resolved": "0.65 eV"}}, "failed": {"barrier for electrons": "an error in a change of 1.63 eV, against a bar of 0.50 and 1.60 for predicting no change"}}, "known_limit": "Against 12 measured cases on GaN and SiC, ten of this method's conduction edges were within about 0.8 eV, as often high as low. MgO's was about 3 eV too low, and that of an oxide of Al and Ti 1.5 eV too high. So a change in the barrier for electrons between insulators was no better than predicting none. Where our DFT code holds a lanthanide's 4f shell in the core, it uses pslibrary's PAW files with an added f projector. That projector was set by agreement with VASP, so a repeat in VASP isn't wholly independent.", "caveats": ["The learned potential treated Er as Y. DFT has Er with its 4f shell in the core, so the edges leave out any 4f levels.", "By our own rule, a cell is partly crystallised if its cations' strongest Bragg peak is over half a perfect crystal's. Glassy ones have 0.15 to 0.4 of it, and some lie between.", "The hybrid's gaps of these glasses can miss those of real films by about 2 eV either way. Silica's is 9.9 eV against a measured 8.9 (Afanas'ev and Stesmans, 2000), and MgO's barriers on GaN are 2.3 eV for holes and 0.1 for electrons, against a measured 1.2 and 2.8 (Supardan and colleagues, 2019)."], "against_photoemission": "This very pair wasn't compared. In the check's Ta₂O₅ on GaN, the insulator's conduction edge over the channel's valence edge is 0.78 eV above one group's measured value, and the barrier for holes is 0.44 eV above one group's measured value. This design may miss by another amount.", "quench_ps": 13.8, "partly_crystallised": false, "strongest_bragg_peak_of_the_cations": 0.281, "barriers_ev": {"electrons": 1.414, "holes": 1.055}, "r2scan_gap_at_one_k_point_ev": 2.085, "largest_force_left_ev_angstrom": 0.086, "structure_from_learned_potential": {"lattice_angstrom": [[9.567, 5.524, 0.0], [-9.567, 5.524, 0.0], [0.0, 0.0, 46.256]], "sites_fractional": [["Ga", 0.9972, 0.5009, 0.6064], ["Ga", 0.1591, 0.8308, 0.6037], ["Ga", 0.9961, 0.0002, 0.6061], ["Ga", 0.165, 0.3359, 0.6065], ["Ga", 0.3304, 0.6704, 0.6028], ["Ga", 0.3274, 0.1663, 0.6042], ["Ga", 0.4992, 0.5042, 0.6067], ["Ga", 0.6645, 0.8365, 0.6069], ["Ga", 0.4979, 0.0035, 0.6072], ["Ga", 0.6631, 0.3362, 0.61], ["Ga", 0.8296, 0.6697, 0.603], ["Ga", 0.8334, 0.1683, 0.607], ["N", 0.1601, 0.6665, 0.5908], ["N", 0.3303, 0.9984, 0.5919], ["N", 0.161, 0.1684, 0.5925], ["N", 0.3334, 0.5016, 0.5922], ["N", 0.4994, 0.839, 0.5927], ["N", 0.4983, 0.3346, 0.5938], ["N", 0.6622, 0.67, 0.5918], ["N", 0.8314, 0.0022, 0.5922], ["N", 0.6658, 0.1718, 0.5948], ["N", 0.8281, 0.4985, 0.5934], ["N", 0.9961, 0.8358, 0.591], ["N", 0.9976, 0.3341, 0.5926], ["Ga", 0.1652, 0.6663, 0.5494], ["Ga", 0.3335, 0.9994, 0.5501], ["Ga", 0.1653, 0.1669, 0.5503], ["Ga", 0.3336, 0.4994, 0.5502], ["Ga", 0.501, 0.835, 0.5504], ["Ga", 0.5009, 0.3339, 0.551], ["Ga", 0.6653, 0.6674, 0.55], ["Ga", 0.8332, 0.0004, 0.5505], ["Ga", 0.6669, 0.1679, 0.5515], ["Ga", 0.8324, 0.4987, 0.5508], ["Ga", 0.9997, 0.8342, 0.5494], ["Ga", 0.9996, 0.3332, 0.5506], ["N", 0.0, 0.5, 0.5366], ["N", 0.1667, 0.8333, 0.5366], ["N", 0.0, 0.0, 0.5366], ["N", 0.1667, 0.3333, 0.5366], ["N", 0.3333, 0.6667, 0.5366], ["N", 0.3333, 0.1667, 0.5366], ["N", 0.5, 0.5, 0.5366], ["N", 0.6667, 0.8333, 0.5366], ["N", 0.5, 0.0, 0.5366], ["N", 0.6667, 0.3333, 0.5366], ["N", 0.8333, 0.6667, 0.5366], ["N", 0.8333, 0.1667, 0.5366], ["Ga", 0.0, 0.5, 0.4943], ["Ga", 0.1667, 0.8333, 0.4943], ["Ga", 0.0, 0.0, 0.4943], ["Ga", 0.1667, 0.3333, 0.4943], ["Ga", 0.3333, 0.6667, 0.4943], ["Ga", 0.3333, 0.1667, 0.4943], ["Ga", 0.5, 0.5, 0.4943], ["Ga", 0.6667, 0.8333, 0.4943], ["Ga", 0.5, 0.0, 0.4943], ["Ga", 0.6667, 0.3333, 0.4943], ["Ga", 0.8333, 0.6667, 0.4943], ["Ga", 0.8333, 0.1667, 0.4943], ["N", 0.1667, 0.6667, 0.4804], ["N", 0.3333, 1.0, 0.4804], ["N", 0.1667, 0.1667, 0.4804], ["N", 0.3333, 0.5, 0.4804], ["N", 0.5, 0.8333, 0.4804], ["N", 0.5, 0.3333, 0.4804], ["N", 0.6667, 0.6667, 0.4804], ["N", 0.8333, 1.0, 0.4804], ["N", 0.6667, 0.1667, 0.4804], ["N", 0.8333, 0.5, 0.4804], ["N", 0.0, 0.8333, 0.4804], ["N", 1.0, 0.3333, 0.4804], ["Ga", 0.1667, 0.6667, 0.4381], ["Ga", 0.3333, 1.0, 0.4381], ["Ga", 0.1667, 0.1667, 0.4381], ["Ga", 0.3333, 0.5, 0.4381], ["Ga", 0.5, 0.8333, 0.4381], ["Ga", 0.5, 0.3333, 0.4381], ["Ga", 0.6667, 0.6667, 0.4381], ["Ga", 0.8333, 1.0, 0.4381], ["Ga", 0.6667, 0.1667, 0.4381], ["Ga", 0.8333, 0.5, 0.4381], ["Ga", 0.0, 0.8333, 0.4381], ["Ga", 1.0, 0.3333, 0.4381], ["N", 0.0, 0.5, 0.4243], ["N", 0.1667, 0.8333, 0.4243], ["N", 0.0, 0.0, 0.4243], ["N", 0.1667, 0.3333, 0.4243], ["N", 0.3333, 0.6667, 0.4243], ["N", 0.3333, 0.1667, 0.4243], ["N", 0.5, 0.5, 0.4243], ["N", 0.6667, 0.8333, 0.4243], ["N", 0.5, 0.0, 0.4243], ["N", 0.6667, 0.3333, 0.4243], ["N", 0.8333, 0.6667, 0.4243], ["N", 0.8333, 0.1667, 0.4243], ["Ga", 0.0, 0.5, 0.382], ["Ga", 0.1667, 0.8333, 0.382], ["Ga", 0.0, 0.0, 0.382], ["Ga", 0.1667, 0.3333, 0.382], ["Ga", 0.3333, 0.6667, 0.382], ["Ga", 0.3333, 0.1667, 0.382], ["Ga", 0.5, 0.5, 0.382], ["Ga", 0.6667, 0.8333, 0.382], ["Ga", 0.5, 0.0, 0.382], ["Ga", 0.6667, 0.3333, 0.382], ["Ga", 0.8333, 0.6667, 0.382], ["Ga", 0.8333, 0.1667, 0.382], ["N", 0.1667, 0.6667, 0.3681], ["N", 0.3333, 1.0, 0.3681], ["N", 0.1667, 0.1667, 0.3681], ["N", 0.3333, 0.5, 0.3681], ["N", 0.5, 0.8333, 0.3681], ["N", 0.5, 0.3333, 0.3681], ["N", 0.6667, 0.6667, 0.3681], ["N", 0.8333, 1.0, 0.3681], ["N", 0.6667, 0.1667, 0.3681], ["N", 0.8333, 0.5, 0.3681], ["N", 0.0, 0.8333, 0.3681], ["N", 1.0, 0.3333, 0.3681], ["H", 0.3333, 1.0, 0.3461], ["H", 0.1667, 0.1667, 0.3461], ["H", 0.3333, 0.5, 0.3461], ["H", 0.5, 0.8333, 0.3461], ["H", 0.6667, 0.6667, 0.3461], ["H", 0.6667, 0.1667, 0.3461], ["H", 0.8333, 0.5, 0.3461], ["H", 0.0, 0.8333, 0.3461], ["H", 1.0, 0.3333, 0.3461], ["Ga", 0.0029, 0.4948, 0.9969], ["Ga", 0.1673, 0.8304, 0.0007], ["Ga", 0.9996, 0.9949, 0.0011], ["Ga", 0.1686, 0.3335, 0.9989], ["Ga", 0.3332, 0.6661, 0.0001], ["Ga", 0.3308, 0.163, 0.9997], ["Ga", 0.499, 0.5031, 0.9996], ["Ga", 0.6663, 0.8342, 1.0], ["Ga", 0.5002, 0.002, 0.0009], ["Ga", 0.6659, 0.3336, 0.0003], ["Ga", 0.8332, 0.6638, 0.0002], ["Ga", 0.8361, 0.1675, 0.0011], ["N", 0.1653, 0.6624, 0.0132], ["N", 0.3339, 0.9996, 0.0146], ["N", 0.1665, 0.1656, 0.0133], ["N", 0.3339, 0.5002, 0.0141], ["N", 0.4996, 0.8346, 0.0139], ["N", 0.497, 0.3339, 0.0132], ["N", 0.6669, 0.6683, 0.0137], ["N", 0.8337, 0.9981, 0.0138], ["N", 0.6685, 0.1688, 0.0143], ["N", 0.8366, 0.4968, 0.0128], ["N", 0.9987, 0.8274, 0.0147], ["N", 0.0021, 0.3312, 0.0139], ["Ga", 0.166, 0.6654, 0.0555], ["Ga", 0.3334, 1.0, 0.0563], ["Ga", 0.1671, 0.1672, 0.0557], ["Ga", 0.3334, 0.4999, 0.0559], ["Ga", 0.4998, 0.8333, 0.056], ["Ga", 0.4994, 0.3336, 0.0557], ["Ga", 0.6668, 0.667, 0.0559], ["Ga", 0.8334, 0.9996, 0.0561], ["Ga", 0.6671, 0.1673, 0.0562], ["Ga", 0.8347, 0.4995, 0.0554], ["Ga", 0.9997, 0.8322, 0.0563], ["Ga", 0.0009, 0.3338, 0.0557], ["N", 0.0, 0.5, 0.07], ["N", 0.1667, 0.8333, 0.07], ["N", 0.0, 0.0, 0.07], ["N", 0.1667, 0.3333, 0.07], ["N", 0.3333, 0.6667, 0.07], ["N", 0.3333, 0.1667, 0.07], ["N", 0.5, 0.5, 0.07], ["N", 0.6667, 0.8333, 0.07], ["N", 0.5, 0.0, 0.07], ["N", 0.6667, 0.3333, 0.07], ["N", 0.8333, 0.6667, 0.07], ["N", 0.8333, 0.1667, 0.07], ["Ga", 0.0, 0.5, 0.1123], ["Ga", 0.1667, 0.8333, 0.1123], ["Ga", 0.0, 0.0, 0.1123], ["Ga", 0.1667, 0.3333, 0.1123], ["Ga", 0.3333, 0.6667, 0.1123], ["Ga", 0.3333, 0.1667, 0.1123], ["Ga", 0.5, 0.5, 0.1123], ["Ga", 0.6667, 0.8333, 0.1123], ["Ga", 0.5, 0.0, 0.1123], ["Ga", 0.6667, 0.3333, 0.1123], ["Ga", 0.8333, 0.6667, 0.1123], ["Ga", 0.8333, 0.1667, 0.1123], ["N", 0.1667, 0.6667, 0.1261], ["N", 0.3333, 1.0, 0.1261], ["N", 0.1667, 0.1667, 0.1261], ["N", 0.3333, 0.5, 0.1261], ["N", 0.5, 0.8333, 0.1261], ["N", 0.5, 0.3333, 0.1261], ["N", 0.6667, 0.6667, 0.1261], ["N", 0.8333, 1.0, 0.1261], ["N", 0.6667, 0.1667, 0.1261], ["N", 0.8333, 0.5, 0.1261], ["N", 0.0, 0.8333, 0.1261], ["N", 1.0, 0.3333, 0.1261], ["Ga", 0.1667, 0.6667, 0.1684], ["Ga", 0.3333, 1.0, 0.1684], ["Ga", 0.1667, 0.1667, 0.1684], ["Ga", 0.3333, 0.5, 0.1684], ["Ga", 0.5, 0.8333, 0.1684], ["Ga", 0.5, 0.3333, 0.1684], ["Ga", 0.6667, 0.6667, 0.1684], ["Ga", 0.8333, 1.0, 0.1684], ["Ga", 0.6667, 0.1667, 0.1684], ["Ga", 0.8333, 0.5, 0.1684], ["Ga", 0.0, 0.8333, 0.1684], ["Ga", 1.0, 0.3333, 0.1684], ["N", 0.0, 0.5, 0.1823], ["N", 0.1667, 0.8333, 0.1823], ["N", 0.0, 0.0, 0.1823], ["N", 0.1667, 0.3333, 0.1823], ["N", 0.3333, 0.6667, 0.1823], ["N", 0.3333, 0.1667, 0.1823], ["N", 0.5, 0.5, 0.1823], ["N", 0.6667, 0.8333, 0.1823], ["N", 0.5, 0.0, 0.1823], ["N", 0.6667, 0.3333, 0.1823], ["N", 0.8333, 0.6667, 0.1823], ["N", 0.8333, 0.1667, 0.1823], ["Ga", 0.0, 0.5, 0.2246], ["Ga", 0.1667, 0.8333, 0.2246], ["Ga", 0.0, 0.0, 0.2246], ["Ga", 0.1667, 0.3333, 0.2246], ["Ga", 0.3333, 0.6667, 0.2246], ["Ga", 0.3333, 0.1667, 0.2246], ["Ga", 0.5, 0.5, 0.2246], ["Ga", 0.6667, 0.8333, 0.2246], ["Ga", 0.5, 0.0, 0.2246], ["Ga", 0.6667, 0.3333, 0.2246], ["Ga", 0.8333, 0.6667, 0.2246], ["Ga", 0.8333, 0.1667, 0.2246], ["N", 0.1667, 0.6667, 0.2384], ["N", 0.3333, 1.0, 0.2384], ["N", 0.1667, 0.1667, 0.2384], ["N", 0.3333, 0.5, 0.2384], ["N", 0.5, 0.8333, 0.2384], ["N", 0.5, 0.3333, 0.2384], ["N", 0.6667, 0.6667, 0.2384], ["N", 0.8333, 1.0, 0.2384], ["N", 0.6667, 0.1667, 0.2384], ["N", 0.8333, 0.5, 0.2384], ["N", 0.0, 0.8333, 0.2384], ["N", 1.0, 0.3333, 0.2384], ["H", 0.3333, 1.0, 0.2605], ["H", 0.1667, 0.1667, 0.2605], ["H", 0.3333, 0.5, 0.2605], ["H", 0.5, 0.8333, 0.2605], ["H", 0.6667, 0.6667, 0.2605], ["H", 0.6667, 0.1667, 0.2605], ["H", 0.8333, 0.5, 0.2605], ["H", 0.0, 0.8333, 0.2605], ["H", 1.0, 0.3333, 0.2605], ["O", 0.9699, 0.971, 0.6463], ["O", 0.53, 0.6318, 0.778], ["O", 0.6768, 0.862, 0.6459], ["Ta", 0.6792, 0.527, 0.6683], ["O", 0.1793, 0.2794, 0.7823], ["Ta", 0.1802, 0.5185, 0.6634], ["O", 0.443, 0.9659, 0.8662], ["O", 0.7806, 0.3527, 0.7092], ["O", 0.5255, 0.333, 0.9141], ["O", 0.7274, 0.148, 0.853], ["O", 0.013, 0.25, 0.8486], ["O", 0.3339, 0.5963, 0.6925], ["Ta", 0.8806, 0.5214, 0.7888], ["O", 0.0938, 0.9985, 0.8012], ["O", 0.4805, 0.0279, 0.6474], ["O", 0.4931, 0.0608, 0.7334], ["Ta", 0.6156, 0.9772, 0.8756], ["Ta", 0.8174, 0.001, 0.6699], ["O", 0.2468, 0.1892, 0.8659], ["O", 0.6965, 0.0574, 0.7592], ["O", 0.5264, 0.0357, 0.961], ["O", 0.8771, 0.6198, 0.7477], ["O", 0.3258, 0.1323, 0.9591], ["O", 0.8206, 0.8938, 0.7478], ["O", 0.8234, 0.8275, 0.6895], ["O", 0.5976, 0.1895, 0.7951], ["O", 0.1891, 0.3549, 0.9598], ["O", 0.0869, 0.0722, 0.9124], ["Ta", 0.3392, 0.0639, 0.8669], ["O", 0.1924, 0.9265, 0.8472], ["O", 0.3026, 0.6677, 0.6414], ["O", 0.966, 0.3884, 0.804], ["O", 0.9766, 0.2359, 0.7517], ["O", 0.6465, 0.8473, 0.9594], ["Ta", 0.2361, 0.1422, 0.7804], ["O", 0.6636, 0.3579, 0.6524], ["O", 0.7756, 0.0323, 0.9034], ["O", 0.821, 0.1465, 0.9613], ["O", 0.097, 0.5559, 0.7014], ["O", 0.7045, 0.023, 0.7007], ["Er", 0.6126, 0.1568, 0.691], ["O", 0.4852, 0.2104, 0.8457], ["O", 0.2468, 0.5395, 0.8026], ["O", 0.6316, 0.533, 0.706], ["O", 0.1196, 0.5976, 0.9091], ["O", 0.1947, 0.7914, 0.7386], ["Ta", 0.6795, 0.0176, 0.9385], ["O", 0.0455, 0.8064, 0.9116], ["Ta", 0.4922, 0.1734, 0.935], ["O", 0.2419, 0.5502, 0.7502], ["Ta", 0.981, 0.6273, 0.8943], ["O", 0.6287, 0.3324, 0.9605], ["O", 0.797, 0.6264, 0.9615], ["O", 0.1355, 0.9252, 0.6945], ["O", 0.9019, 0.6327, 0.6888], ["O", 0.0204, 0.4674, 0.9584], ["O", 0.3901, 0.121, 0.6949], ["Er", 0.701, 0.6592, 0.749], ["O", 0.3493, 0.6615, 0.9604], ["O", 0.8374, 0.1513, 0.6469], ["O", 0.4138, 0.2808, 0.7931], ["O", 0.8091, 0.7804, 0.8193], ["Ta", 0.9891, 0.8539, 0.8312], ["O", 0.9216, 0.7032, 0.8611], ["O", 0.4585, 0.8592, 0.7964], ["O", 0.1802, 0.8462, 0.9617], ["O", 0.0168, 0.5001, 0.6456], ["O", 0.3385, 0.8632, 0.693], ["Ta", 0.2984, 0.7077, 0.7176], ["O", 0.8269, 0.6763, 0.643], ["Ta", 0.969, 0.822, 0.672], ["O", 0.1361, 0.8374, 0.644], ["O", 0.6198, 0.8368, 0.8562], ["Ta", 0.3955, 0.6771, 0.7801], ["Ta", 0.4808, 0.6718, 0.9329], ["O", 0.0121, 0.9672, 0.9627], ["Ta", 0.1395, 0.9598, 0.9379], ["O", 0.1795, 0.3671, 0.646], ["Er", 0.6945, 0.687, 0.8608], ["Ta", 0.1429, 0.4483, 0.9315], ["Ta", 0.8436, 0.0607, 0.7352], ["Ta", 0.0751, 0.1556, 0.8791], ["O", 0.6049, 0.1178, 0.9123], ["O", 0.0659, 0.304, 0.9044], ["O", 0.9712, 0.9804, 0.8577], ["Ta", 0.1041, 0.399, 0.7753], ["O", 0.9816, 0.4782, 0.7569], ["O", 0.8056, 0.5211, 0.9102], ["O", 0.5382, 0.5214, 0.6461], ["O", 0.6289, 0.6377, 0.9103], ["O", 0.9554, 0.0954, 0.7007], ["O", 0.6929, 0.4885, 0.783], ["Ta", 0.6593, 0.5107, 0.9354], ["Ta", 0.5769, 0.3548, 0.8174], ["O", 0.9928, 0.6905, 0.8043], ["O", 0.331, 0.019, 0.7723], ["Ta", 0.2883, 0.986, 0.7297], ["O", 0.9483, 0.4639, 0.868], ["O", 0.333, 0.539, 0.9119], ["Ta", 0.3039, 0.9925, 0.6636], ["O", 0.7774, 0.4094, 0.8239], ["O", 0.5752, 0.4939, 0.8386], ["O", 0.295, 0.1298, 0.6426], ["O", 0.3245, 0.0496, 0.9091], ["Ta", 0.8913, 0.317, 0.8436], ["O", 0.2064, 0.1004, 0.7404], ["Ta", 0.9248, 0.5238, 0.7193], ["O", 0.4525, 0.785, 0.7425], ["O", 0.5167, 0.5345, 0.9589], ["O", 0.5238, 0.8404, 0.912], ["Ta", 0.5278, 0.0314, 0.7745]]}, "structure_after_r2scan": {"lattice_angstrom": [[9.567, 5.524, 0.0], [-9.567, 5.524, 0.0], [0.0, 0.0, 46.256]], "sites_fractional": [["Ga", 0.9994, 0.5002, 0.6068], ["Ga", 0.1611, 0.8304, 0.604], ["Ga", 0.9972, 0.999, 0.6064], ["Ga", 0.1667, 0.3352, 0.6065], ["Ga", 0.3319, 0.6693, 0.6032], ["Ga", 0.3293, 0.1663, 0.6045], ["Ga", 0.5011, 0.5033, 0.6071], ["Ga", 0.6659, 0.8353, 0.6072], ["Ga", 0.5001, 0.0033, 0.6075], ["Ga", 0.6651, 0.3355, 0.6102], ["Ga", 0.8313, 0.6687, 0.6032], ["Ga", 0.8354, 0.1673, 0.6072], ["N", 0.1621, 0.6662, 0.591], ["N", 0.3323, 0.9984, 0.5921], ["N", 0.1623, 0.1673, 0.5927], ["N", 0.3354, 0.5011, 0.5924], ["N", 0.5009, 0.8384, 0.5929], ["N", 0.5002, 0.3342, 0.5938], ["N", 0.6641, 0.6694, 0.592], ["N", 0.8328, 0.001, 0.5923], ["N", 0.6677, 0.1711, 0.5949], ["N", 0.8304, 0.498, 0.5935], ["N", 0.9979, 0.8352, 0.5912], ["N", 0.9993, 0.3333, 0.5927], ["Ga", 0.1654, 0.6662, 0.5496], ["Ga", 0.3338, 0.9995, 0.5502], ["Ga", 0.1654, 0.1667, 0.5504], ["Ga", 0.3339, 0.4994, 0.5503], ["Ga", 0.5011, 0.835, 0.5506], ["Ga", 0.5012, 0.3341, 0.551], ["Ga", 0.6656, 0.6674, 0.5502], ["Ga", 0.8333, 0.0002, 0.5506], ["Ga", 0.6671, 0.1679, 0.5515], ["Ga", 0.8328, 0.4986, 0.5509], ["Ga", 0.9999, 0.8342, 0.5496], ["Ga", 0.9998, 0.333, 0.5507], ["N", 0.0, 0.5, 0.5366], ["N", 0.1667, 0.8333, 0.5366], ["N", 0.0, 0.0, 0.5366], ["N", 0.1667, 0.3333, 0.5366], ["N", 0.3333, 0.6667, 0.5366], ["N", 0.3333, 0.1667, 0.5366], ["N", 0.5, 0.5, 0.5366], ["N", 0.6667, 0.8333, 0.5366], ["N", 0.5, 0.0, 0.5366], ["N", 0.6667, 0.3333, 0.5366], ["N", 0.8333, 0.6667, 0.5366], ["N", 0.8333, 0.1667, 0.5366], ["Ga", 0.0, 0.5, 0.4943], ["Ga", 0.1667, 0.8333, 0.4943], ["Ga", 0.0, 0.0, 0.4943], ["Ga", 0.1667, 0.3333, 0.4943], ["Ga", 0.3333, 0.6667, 0.4943], ["Ga", 0.3333, 0.1667, 0.4943], ["Ga", 0.5, 0.5, 0.4943], ["Ga", 0.6667, 0.8333, 0.4943], ["Ga", 0.5, 0.0, 0.4943], ["Ga", 0.6667, 0.3333, 0.4943], ["Ga", 0.8333, 0.6667, 0.4943], ["Ga", 0.8333, 0.1667, 0.4943], ["N", 0.1667, 0.6667, 0.4804], ["N", 0.3333, 1.0, 0.4804], ["N", 0.1667, 0.1667, 0.4804], ["N", 0.3333, 0.5, 0.4804], ["N", 0.5, 0.8333, 0.4804], ["N", 0.5, 0.3333, 0.4804], ["N", 0.6667, 0.6667, 0.4804], ["N", 0.8333, 1.0, 0.4804], ["N", 0.6667, 0.1667, 0.4804], ["N", 0.8333, 0.5, 0.4804], ["N", 0.0, 0.8333, 0.4804], ["N", 1.0, 0.3333, 0.4804], ["Ga", 0.1667, 0.6667, 0.4381], ["Ga", 0.3333, 1.0, 0.4381], ["Ga", 0.1667, 0.1667, 0.4381], ["Ga", 0.3333, 0.5, 0.4381], ["Ga", 0.5, 0.8333, 0.4381], ["Ga", 0.5, 0.3333, 0.4381], ["Ga", 0.6667, 0.6667, 0.4381], ["Ga", 0.8333, 1.0, 0.4381], ["Ga", 0.6667, 0.1667, 0.4381], ["Ga", 0.8333, 0.5, 0.4381], ["Ga", 0.0, 0.8333, 0.4381], ["Ga", 1.0, 0.3333, 0.4381], ["N", 0.0, 0.5, 0.4243], ["N", 0.1667, 0.8333, 0.4243], ["N", 0.0, 0.0, 0.4243], ["N", 0.1667, 0.3333, 0.4243], ["N", 0.3333, 0.6667, 0.4243], ["N", 0.3333, 0.1667, 0.4243], ["N", 0.5, 0.5, 0.4243], ["N", 0.6667, 0.8333, 0.4243], ["N", 0.5, 0.0, 0.4243], ["N", 0.6667, 0.3333, 0.4243], ["N", 0.8333, 0.6667, 0.4243], ["N", 0.8333, 0.1667, 0.4243], ["Ga", 0.0, 0.5, 0.382], ["Ga", 0.1667, 0.8333, 0.382], ["Ga", 0.0, 0.0, 0.382], ["Ga", 0.1667, 0.3333, 0.382], ["Ga", 0.3333, 0.6667, 0.382], ["Ga", 0.3333, 0.1667, 0.382], ["Ga", 0.5, 0.5, 0.382], ["Ga", 0.6667, 0.8333, 0.382], ["Ga", 0.5, 0.0, 0.382], ["Ga", 0.6667, 0.3333, 0.382], ["Ga", 0.8333, 0.6667, 0.382], ["Ga", 0.8333, 0.1667, 0.382], ["N", 0.1667, 0.6667, 0.3681], ["N", 0.3333, 1.0, 0.3681], ["N", 0.1667, 0.1667, 0.3681], ["N", 0.3333, 0.5, 0.3681], ["N", 0.5, 0.8333, 0.3681], ["N", 0.5, 0.3333, 0.3681], ["N", 0.6667, 0.6667, 0.3681], ["N", 0.8333, 1.0, 0.3681], ["N", 0.6667, 0.1667, 0.3681], ["N", 0.8333, 0.5, 0.3681], ["N", 0.0, 0.8333, 0.3681], ["N", 1.0, 0.3333, 0.3681], ["H", 0.3333, 1.0, 0.3461], ["H", 0.1667, 0.1667, 0.3461], ["H", 0.3333, 0.5, 0.3461], ["H", 0.5, 0.8333, 0.3461], ["H", 0.6667, 0.6667, 0.3461], ["H", 0.6667, 0.1667, 0.3461], ["H", 0.8333, 0.5, 0.3461], ["H", 0.0, 0.8333, 0.3461], ["H", 1.0, 0.3333, 0.3461], ["Ga", 0.0043, 0.495, 0.9974], ["Ga", 0.1687, 0.831, 0.001], ["Ga", 0.0011, 0.995, 0.0013], ["Ga", 0.1698, 0.3335, 0.9992], ["Ga", 0.3344, 0.6658, 1.0], ["Ga", 0.3324, 0.1634, 0.9999], ["Ga", 0.5003, 0.503, 0.9997], ["Ga", 0.6672, 0.8338, 0.0004], ["Ga", 0.5013, 0.0023, 0.0013], ["Ga", 0.6673, 0.3338, 0.0007], ["Ga", 0.8345, 0.664, 0.0007], ["Ga", 0.837, 0.1671, 0.0016], ["N", 0.1672, 0.663, 0.0133], ["N", 0.3353, 0.0003, 0.0148], ["N", 0.1679, 0.1657, 0.0134], ["N", 0.3354, 0.5004, 0.0142], ["N", 0.5004, 0.8345, 0.0139], ["N", 0.4984, 0.3342, 0.0133], ["N", 0.6679, 0.668, 0.0139], ["N", 0.8349, 0.9977, 0.014], ["N", 0.6697, 0.1691, 0.0145], ["N", 0.8379, 0.497, 0.0131], ["N", 0.0001, 0.8276, 0.0149], ["N", 0.0033, 0.3311, 0.0141], ["Ga", 0.1663, 0.6656, 0.0556], ["Ga", 0.3335, 0.0002, 0.0564], ["Ga", 0.1672, 0.1673, 0.0558], ["Ga", 0.3336, 0.5, 0.0559], ["Ga", 0.4996, 0.8333, 0.056], ["Ga", 0.4993, 0.3336, 0.0558], ["Ga", 0.6667, 0.6669, 0.056], ["Ga", 0.8335, 0.9995, 0.0562], ["Ga", 0.6671, 0.1673, 0.0564], ["Ga", 0.8349, 0.4996, 0.0555], ["Ga", 0.9999, 0.8322, 0.0564], ["Ga", 0.001, 0.3338, 0.0559], ["N", 0.0, 0.5, 0.07], ["N", 0.1667, 0.8333, 0.07], ["N", 0.0, 0.0, 0.07], ["N", 0.1667, 0.3333, 0.07], ["N", 0.3333, 0.6667, 0.07], ["N", 0.3333, 0.1667, 0.07], ["N", 0.5, 0.5, 0.07], ["N", 0.6667, 0.8333, 0.07], ["N", 0.5, 0.0, 0.07], ["N", 0.6667, 0.3333, 0.07], ["N", 0.8333, 0.6667, 0.07], ["N", 0.8333, 0.1667, 0.07], ["Ga", 0.0, 0.5, 0.1123], ["Ga", 0.1667, 0.8333, 0.1123], ["Ga", 0.0, 0.0, 0.1123], ["Ga", 0.1667, 0.3333, 0.1123], ["Ga", 0.3333, 0.6667, 0.1123], ["Ga", 0.3333, 0.1667, 0.1123], ["Ga", 0.5, 0.5, 0.1123], ["Ga", 0.6667, 0.8333, 0.1123], ["Ga", 0.5, 0.0, 0.1123], ["Ga", 0.6667, 0.3333, 0.1123], ["Ga", 0.8333, 0.6667, 0.1123], ["Ga", 0.8333, 0.1667, 0.1123], ["N", 0.1667, 0.6667, 0.1261], ["N", 0.3333, 1.0, 0.1261], ["N", 0.1667, 0.1667, 0.1261], ["N", 0.3333, 0.5, 0.1261], ["N", 0.5, 0.8333, 0.1261], ["N", 0.5, 0.3333, 0.1261], ["N", 0.6667, 0.6667, 0.1261], ["N", 0.8333, 1.0, 0.1261], ["N", 0.6667, 0.1667, 0.1261], ["N", 0.8333, 0.5, 0.1261], ["N", 0.0, 0.8333, 0.1261], ["N", 1.0, 0.3333, 0.1261], ["Ga", 0.1667, 0.6667, 0.1684], ["Ga", 0.3333, 1.0, 0.1684], ["Ga", 0.1667, 0.1667, 0.1684], ["Ga", 0.3333, 0.5, 0.1684], ["Ga", 0.5, 0.8333, 0.1684], ["Ga", 0.5, 0.3333, 0.1684], ["Ga", 0.6667, 0.6667, 0.1684], ["Ga", 0.8333, 1.0, 0.1684], ["Ga", 0.6667, 0.1667, 0.1684], ["Ga", 0.8333, 0.5, 0.1684], ["Ga", 0.0, 0.8333, 0.1684], ["Ga", 1.0, 0.3333, 0.1684], ["N", 0.0, 0.5, 0.1823], ["N", 0.1667, 0.8333, 0.1823], ["N", 0.0, 0.0, 0.1823], ["N", 0.1667, 0.3333, 0.1823], ["N", 0.3333, 0.6667, 0.1823], ["N", 0.3333, 0.1667, 0.1823], ["N", 0.5, 0.5, 0.1823], ["N", 0.6667, 0.8333, 0.1823], ["N", 0.5, 0.0, 0.1823], ["N", 0.6667, 0.3333, 0.1823], ["N", 0.8333, 0.6667, 0.1823], ["N", 0.8333, 0.1667, 0.1823], ["Ga", 0.0, 0.5, 0.2246], ["Ga", 0.1667, 0.8333, 0.2246], ["Ga", 0.0, 0.0, 0.2246], ["Ga", 0.1667, 0.3333, 0.2246], ["Ga", 0.3333, 0.6667, 0.2246], ["Ga", 0.3333, 0.1667, 0.2246], ["Ga", 0.5, 0.5, 0.2246], ["Ga", 0.6667, 0.8333, 0.2246], ["Ga", 0.5, 0.0, 0.2246], ["Ga", 0.6667, 0.3333, 0.2246], ["Ga", 0.8333, 0.6667, 0.2246], ["Ga", 0.8333, 0.1667, 0.2246], ["N", 0.1667, 0.6667, 0.2384], ["N", 0.3333, 1.0, 0.2384], ["N", 0.1667, 0.1667, 0.2384], ["N", 0.3333, 0.5, 0.2384], ["N", 0.5, 0.8333, 0.2384], ["N", 0.5, 0.3333, 0.2384], ["N", 0.6667, 0.6667, 0.2384], ["N", 0.8333, 1.0, 0.2384], ["N", 0.6667, 0.1667, 0.2384], ["N", 0.8333, 0.5, 0.2384], ["N", 0.0, 0.8333, 0.2384], ["N", 1.0, 0.3333, 0.2384], ["H", 0.3333, 1.0, 0.2605], ["H", 0.1667, 0.1667, 0.2605], ["H", 0.3333, 0.5, 0.2605], ["H", 0.5, 0.8333, 0.2605], ["H", 0.6667, 0.6667, 0.2605], ["H", 0.6667, 0.1667, 0.2605], ["H", 0.8333, 0.5, 0.2605], ["H", 0.0, 0.8333, 0.2605], ["H", 1.0, 0.3333, 0.2605], ["O", 0.9722, 0.9689, 0.6466], ["O", 0.5367, 0.6299, 0.7765], ["O", 0.6774, 0.8582, 0.6463], ["Ta", 0.6818, 0.5241, 0.6684], ["O", 0.1824, 0.275, 0.7818], ["Ta", 0.1838, 0.5147, 0.6634], ["O", 0.4468, 0.9645, 0.8675], ["O", 0.7808, 0.345, 0.7096], ["O", 0.5305, 0.3344, 0.9141], ["O", 0.7345, 0.147, 0.8538], ["O", 0.0222, 0.2558, 0.8492], ["O", 0.3361, 0.5924, 0.6928], ["Ta", 0.8843, 0.5201, 0.7886], ["O", 0.0992, 0.9971, 0.802], ["O", 0.4838, 0.0262, 0.6478], ["O", 0.4965, 0.0604, 0.7336], ["Ta", 0.6206, 0.9761, 0.8759], ["Ta", 0.8185, 0.9983, 0.67], ["O", 0.2575, 0.1931, 0.8675], ["O", 0.6971, 0.0485, 0.7592], ["O", 0.5275, 0.0358, 0.9614], ["O", 0.8795, 0.614, 0.7478], ["O", 0.3292, 0.1339, 0.9595], ["O", 0.8235, 0.8871, 0.7483], ["O", 0.8263, 0.8241, 0.6895], ["O", 0.5963, 0.1792, 0.7952], ["O", 0.1915, 0.3536, 0.9602], ["O", 0.0918, 0.0752, 0.9128], ["Ta", 0.3426, 0.062, 0.8673], ["O", 0.1925, 0.9222, 0.8489], ["O", 0.3065, 0.6654, 0.6419], ["O", 0.9737, 0.3897, 0.8042], ["O", 0.9753, 0.2284, 0.7528], ["O", 0.6455, 0.8447, 0.9601], ["Ta", 0.238, 0.1374, 0.78], ["O", 0.6667, 0.3561, 0.6523], ["O", 0.7775, 0.0324, 0.9041], ["O", 0.8209, 0.1435, 0.962], ["O", 0.0988, 0.55, 0.7016], ["O", 0.7052, 0.0188, 0.7007], ["Er", 0.6112, 0.1489, 0.6925], ["O", 0.4885, 0.2071, 0.8457], ["O", 0.2537, 0.5329, 0.8026], ["O", 0.6365, 0.5307, 0.7064], ["O", 0.1227, 0.5997, 0.9099], ["O", 0.191, 0.7839, 0.7377], ["Ta", 0.6797, 0.0159, 0.9391], ["O", 0.0484, 0.8068, 0.9121], ["Ta", 0.4957, 0.1747, 0.935], ["O", 0.2459, 0.5474, 0.7503], ["Ta", 0.9856, 0.6286, 0.8944], ["O", 0.6316, 0.3336, 0.9609], ["O", 0.7987, 0.6277, 0.9621], ["O", 0.139, 0.9228, 0.6943], ["O", 0.9045, 0.6296, 0.6891], ["O", 0.0248, 0.4683, 0.9591], ["O", 0.3929, 0.1186, 0.695], ["Er", 0.706, 0.6539, 0.7486], ["O", 0.3485, 0.6556, 0.9603], ["O", 0.8405, 0.1489, 0.647], ["O", 0.4157, 0.2739, 0.793], ["O", 0.8096, 0.7841, 0.8212], ["Ta", 0.9903, 0.8559, 0.8323], ["O", 0.9174, 0.7045, 0.8622], ["O", 0.4609, 0.8524, 0.7973], ["O", 0.1841, 0.8477, 0.9621], ["O", 0.0211, 0.4993, 0.6459], ["O", 0.3441, 0.864, 0.6938], ["Ta", 0.2999, 0.7046, 0.7176], ["O", 0.8299, 0.6719, 0.6432], ["Ta", 0.9716, 0.8183, 0.672], ["O", 0.1403, 0.8365, 0.6442], ["O", 0.6242, 0.8329, 0.8575], ["Ta", 0.4007, 0.6728, 0.7801], ["Ta", 0.4845, 0.6704, 0.9327], ["O", 0.0162, 0.9678, 0.9631], ["Ta", 0.1432, 0.9607, 0.9382], ["O", 0.1819, 0.3629, 0.6462], ["Er", 0.694, 0.6812, 0.8608], ["Ta", 0.1492, 0.4516, 0.9323], ["Ta", 0.8451, 0.054, 0.7358], ["Ta", 0.0856, 0.1621, 0.8796], ["O", 0.6073, 0.1181, 0.9127], ["O", 0.0721, 0.3076, 0.9052], ["O", 0.9815, 0.9878, 0.8582], ["Ta", 0.1084, 0.396, 0.7754], ["O", 0.9857, 0.4747, 0.7567], ["O", 0.8147, 0.5222, 0.9119], ["O", 0.54, 0.519, 0.6465], ["O", 0.6323, 0.6375, 0.9105], ["O", 0.9556, 0.0914, 0.7009], ["O", 0.6953, 0.4868, 0.7831], ["Ta", 0.6639, 0.5111, 0.9357], ["Ta", 0.5794, 0.3504, 0.8173], ["O", 0.9909, 0.6869, 0.8054], ["O", 0.3313, 0.0095, 0.772], ["Ta", 0.2899, 0.9802, 0.7295], ["O", 0.9493, 0.4642, 0.868], ["O", 0.337, 0.5379, 0.9118], ["Ta", 0.3074, 0.9941, 0.6635], ["O", 0.7789, 0.4024, 0.8231], ["O", 0.5795, 0.4892, 0.8388], ["O", 0.2995, 0.132, 0.6429], ["O", 0.3282, 0.0488, 0.9096], ["Ta", 0.8963, 0.3173, 0.8438], ["O", 0.2062, 0.0923, 0.7402], ["Ta", 0.926, 0.5173, 0.7192], ["O", 0.4507, 0.7874, 0.7434], ["O", 0.5195, 0.5339, 0.9591], ["O", 0.5268, 0.8404, 0.9126], ["Ta", 0.5274, 0.0227, 0.7745]]}, "definitions": "The barrier for holes is the channel's valence edge less the insulator's, and that for electrons is the insulator's conduction edge less the channel's. By our own rule, the glass's valence edge passes over one filled level for every 20 anions, which in oxides usually puts it 0.2 to 0.7 eV under the highest, and with nitrogen can put it further. Its conduction edge passes over up to as many empty levels that are spread over fewer than ten atoms.", "run_times": ["r²SCAN and HSE06 on the channel's crystal in our DFT code (4 atoms): 11 s on 16 vCPUs (Intel Xeon).", "melt, quench and vibrations of the glass with PET-MAD, 6 runs (102 atoms): 1,418 to 2,012 s each on 4 vCPUs (AMD EPYC).", "r²SCAN relaxation of the glass in our DFT code, 6 runs (102 atoms): 245 to 783 s each on 16 vCPUs (AMD EPYC, Intel Xeon).", "levels of the glass in our DFT code, once with HSE06 and twice with dielectric-dependent PBE0, 6 runs (102 atoms): 231 to 767 s each on 16 vCPUs (AMD EPYC, Intel Xeon).", "melt and quench of the insulator on the channel with PET-MAD, 10 runs (279 atoms): 890 to 1,611 s each on 16 vCPUs (AMD EPYC, Intel Xeon).", "r²SCAN relaxation of the stack in our DFT code, 10 runs (369 atoms): 392 to 779 s each on 16 vCPUs (AMD EPYC, Intel Xeon)."]}